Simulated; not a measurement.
{"material": "amorphous Al₅₃Hf₂₉Si₁₈ oxide", "nominal_atomic_percent": {"Al": 19.38, "Hf": 10.6, "O": 63.44, "Si": 6.58}, "how_its_cells_were_made": "The learned potential PET-MAD-S 1.6 cooled 6 melts of about 103 atoms (starting temperature 3900 to 4400 K) at 86 to 98 K/ps, with its pressure corrected to DFT's, to 45% of their starting temperature, and then to 300 K in a few ps. VASP, in r²SCAN+rVV10 without spin, then relaxed each glass's atoms and volume at 0 K. Springs kept the hot anions from pairing. So fast a quench leaves more disorder than a real glass has, and the composition may really crystallise or unmix.", "cell": "Number 4 of 6. One cell's values scatter about the glass's.", "atoms_in_the_cell": {"Al": 20, "Hf": 11, "O": 66, "Si": 7}, "structure": {"method": "A learned potential's quench, last relaxed in r²SCAN+rVV10 by our DFT code.", "cubic_cell_side_angstrom": 10.583, "positions_angstrom": {"Al": [[6.92, 9.95, 10.2], [7.72, 6.17, 3.63], [5.41, 7.12, 2.68], [5.52, 1.91, 2.31], [2.28, 1.36, 2.09], [9.73, 8.79, 8.49], [1.79, 9.08, 3.8], [0.79, 1.43, 4.42], [0.93, 7.0, 9.48], [6.94, 6.03, 9.27], [4.6, 9.07, 4.88], [5.42, 1.67, 5.35], [10.19, 5.56, 4.23], [1.11, 2.45, 10.58], [9.58, 4.43, 1.18], [5.56, 6.61, 6.13], [8.71, 6.51, 6.45], [0.14, 3.83, 6.48], [9.98, 1.33, 8.47], [4.19, 6.85, 8.48]], "Hf": [[8.54, 2.65, 3.92], [4.83, 4.69, 4.03], [1.46, 9.47, 6.75], [7.15, 2.94, 10.24], [7.16, 9.57, 7.13], [3.61, 4.47, 7.04], [9.31, 0.93, 1.38], [4.02, 4.02, 10.55], [8.83, 7.78, 1.05], [6.75, 9.77, 3.04], [2.63, 1.78, 7.56]], "O": [[8.16, 9.53, 4.59], [5.47, 0.09, 4.54], [3.78, 3.01, 8.75], [1.75, 0.19, 3.38], [9.9, 8.93, 2.59], [8.83, 8.19, 7.01], [9.25, 1.67, 10.07], [2.03, 7.62, 2.93], [9.75, 3.37, 7.89], [1.09, 1.86, 8.93], [0.48, 3.9, 0.59], [9.81, 1.16, 3.41], [0.33, 9.07, 4.98], [8.68, 4.64, 3.96], [7.37, 7.25, 10.44], [10.18, 5.46, 6.02], [0.73, 1.07, 1.11], [4.11, 0.8, 2.04], [8.68, 1.0, 7.23], [9.34, 7.12, 4.34], [5.71, 8.52, 6.16], [3.46, 5.41, 9.12], [2.92, 4.56, 4.84], [6.21, 0.82, 6.89], [6.28, 5.45, 2.82], [7.11, 2.99, 8.23], [3.57, 8.28, 9.16], [9.18, 5.99, 1.89], [4.83, 6.74, 4.4], [0.83, 4.98, 3.25], [5.72, 9.58, 0.96], [1.85, 2.58, 3.39], [8.36, 5.69, 8.06], [0.29, 5.49, 8.91], [5.75, 9.61, 8.71], [8.16, 9.82, 1.05], [3.44, 4.46, 2.4], [7.27, 6.38, 5.45], [5.53, 3.03, 1.01], [8.68, 4.49, 10.17], [8.14, 9.56, 8.94], [8.66, 2.98, 1.78], [1.82, 6.91, 0.35], [3.74, 6.51, 6.82], [4.22, 6.86, 1.43], [6.71, 1.09, 10.32], [2.96, 9.19, 1.23], [0.06, 10.26, 8.08], [3.89, 0.18, 10.06], [5.28, 2.69, 3.85], [5.33, 4.7, 6.0], [1.78, 3.59, 6.95], [7.25, 2.49, 5.51], [4.05, 2.34, 6.24], [4.98, 8.81, 3.18], [5.91, 6.74, 8.04], [5.98, 4.69, 9.92], [0.93, 7.95, 7.95], [2.89, 9.07, 5.22], [7.14, 1.19, 2.7], [3.21, 10.33, 7.63], [2.75, 2.52, 0.67], [1.36, 0.9, 6.07], [10.27, 2.82, 5.11], [10.07, 7.95, 10.04], [7.23, 7.73, 2.7]], "Si": [[2.2, 4.19, 3.41], [2.74, 7.55, 1.48], [4.2, 10.14, 0.96], [9.5, 4.73, 8.78], [9.53, 8.75, 4.14], [4.14, 9.73, 8.84], [7.39, 1.96, 7.07]]}}, "density": {"method": "The volume that VASP's r²SCAN+rVV10 gave after the learned potential's quench.", "known_error": "It was 4% from the measured density (root mean square) in 45 oxide glasses and dense films.", "g_per_cm3": 5.26}, "thermal_conductivity": {"method": "Calculated by the harmonic theory of Allen and Feldman, in r²SCAN+rVV10 without spin, by our plane-wave PAW DFT code. That relaxed the cell's atoms again at its volume, to 0.003 eV/Å, and found its force constants by perturbation theory, at 500 eV and Γ. They were interpolated to 4×4×4 wavevectors, with the long-ranged forces of the Born charges. A mode's diffusivity sums its couplings to the others by the heat flux, and we gave that sum's delta function a Gaussian's standard deviation of 1.4 meV, which is four spacings of the lower half of the modes. The modes have Bose–Einstein statistics, and the structure is frozen at every temperature. Anharmonicity, the long free paths of sound waves, any electrons' heat and a film's interfaces are left out.", "known_error": "It usually reads low, and it failed its check on films. For about 55 bulk oxide glasses at room temperature, it gave a median 0.8 of the measured value, and 0.65 to 1.1 for eight in ten. About a quarter of those were measured as diffusivities, which we multiplied by our own heat capacities. For 19 oxide and nitride films the median was 0.8 too, but that range was 0.5 to 1.6, and it predicted the changes between one laboratory's films no better than assuming none. In–Zn and In–Ga–Zn oxides read 0.45 to 0.75, and no oxide of Hf or Zr could be checked. Other temperatures are nearly unchecked, and the cold values can be much lower still, as Si₃N₄'s was at 100 K.", "cautions": ["Some of these results are doubtful; see the notes after them."], "at_300_k_w_per_m_k": 0.952, "along_x_y_and_z_at_300_k_w_per_m_k": [0.875, 0.972, 1.01], "by_temperature_w_per_m_k": {"100 K": 0.403, "150 K": 0.601, "200 K": 0.753, "250 K": 0.868, "300 K": 0.952, "400 K": 1.06, "500 K": 1.13, "600 K": 1.17}, "notes_on_the_results": {"cautions": ["In this cell, some interpolated modes away from Γ are imaginary, and are left out."]}}, "dielectric_response": {"method": "Perturbation theory in r²SCAN+rVV10 by our DFT code, on a shifted 2×2×2 mesh, with the ions' part from the harmonic modes at Γ. One soft mode can dominate that part in a cell.", "known_error": "These weren't themselves checked against measurements. In 356 oxide cells both constants were a median 2% above those of a method in VASP, whose static constant erred by about 25% against measured oxides. That one was 1.6 to 1.8 times too high for five of nine films with much La or Zr, and only 0.4 to 0.6 of the four highest measured constants, those of Nb₂O₅, SrTa₂O₆, LaLuO₃ and a bismuth borate.", "electronic_dielectric_constant": 3.25, "static_dielectric_constant": 13.4, "mean_born_charges_e": {"Al": 2.93, "Hf": 4.62, "O": -2.01, "Si": 3.3}}, "run_times": ["r²SCAN+rVV10 relaxation, perturbation theory with a field and Allen–Feldman sums in our DFT code (104 atoms): 529 s on 16 vCPUs (AMD EPYC)."]}